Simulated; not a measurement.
{"formula": "TlBeCl3", "space_group": "C2/m", "property": "effective masses", "method": {"name": "r²SCAN+rVV10 without spin–orbit coupling or phonons, as the bare bands' conductivity masses, averaged over each edge's carriers at 300 K", "program": "The DFT code and BoltzTraP2 26.3.1", "known_error": "Without spin–orbit coupling, masses in compounds of Tl, Pb, Bi, Po or At can be far off, and in our tests on two lead chalcogenides were about four times the measured ones or more."}, "notes": ["A carrier's mass is the harmonic mean over directions.", "The distance to the next band is the least at one k-point, among the states within 0.1 eV of the edge.", "Spin–orbit coupling on its heavy atoms can change the masses markedly.", "Coordinates of k are in the reciprocal axes of the conventional cell.", "The remaining notes are on the crystal's structure and ground state.", "Without spin–orbit coupling, the gap in r²SCAN+rVV10 of a halide of Tl or Pb is typically about 10% too narrow.", "With spin–orbit coupling a gap in r²SCAN+rVV10 is usually too narrow, so it needn't be nearer the real one than the gap without."], "values": {"electron_mass_mₑ": 0.54, "electron_masses_by_direction_mₑ": {"normal to the bc plane": 0.37, "along b": 0.55, "along c": 1.0}, "electron_density_of_states_mass_mₑ": 0.57, "effective_density_of_conduction_states_at_300_K_per_cm3": 1.1e+19, "conduction_bottom_at": "zone-boundary point k = (1, 0, 0)", "distance_to_the_next_conduction_band_eV": 0.54, "hole_mass_mₑ": 2.0, "hole_masses_by_direction_mₑ": {"at 13° from the normal to the bc plane": 1.4, "along b": 1.7, "at 13° from c": 6.3}, "hole_density_of_states_mass_mₑ": 2.6, "effective_density_of_valence_states_at_300_K_per_cm3": 1e+20, "valence_top_at": "zone-boundary point k = (1, 0, 0)", "distance_to_the_next_valence_band_eV": 0.22}, "structure": {"cell": {"a": 10.615, "b": 8.752, "c": 5.171, "beta": 91.94}, "sites": [["Tl", "4i", 0.1729, 0, 0.7498], ["Be", "4g", 0, 0.3441, 0], ["Cl", "4i", 0.3979, 0, 0.2103], ["Cl", "8j", 0.113, 0.2191, 0.2271]], "relaxed_in": "r²SCAN+rVV10", "starting_structure": "a calculated one from the Open Quantum Materials Database"}, "ground_state": {"method": "r²SCAN+rVV10", "program": "dft", "energy_above_hull_meV_per_atom": 0, "magnetic_order": "none"}, "run_times": {"this_property": ["r²SCAN+rVV10 single point with band energies, 5 runs (10 atoms, 48 k-points): from 5 s (bands at 66 k-points) to 21 s (bands at 269 k-points) on 16 vCPUs, summing to 48 s.", "BoltzTraP2, band interpolation and Boltzmann transport (10 atoms, 3 bands, 597 irreducible k-points): 6 s on 4 vCPUs (AMD EPYC).", "Together these used 13 vCPU-minutes."]}}